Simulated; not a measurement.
{"formula": "AgBF4", "space_group": "Pnma", "property": "surface energy and band edges", "of": {"face": "(1 0 0)", "termination": "F, with 2 F (out of 3 F) at 1.00 Å, B at 1.08 Å, F (out of 3 F) at 2.29 Å, Ag at 3.05 Å and F at 4.01 Å beneath it as cut"}, "method": {"name": "r²SCAN on a slab, with HSE06 for the band edges that are marked so", "program": "dft", "known_error": "In our tests on ten faces, ionisation energies were on average 0.4 eV off in HSE06 and 0.8 in r²SCAN, and up to 1.1 and 1.7 too low (MgO), and seven faces' affinities 0.3 and 0.4 eV off on average, and up to 0.9 and 1.2; the surface energy is untested."}, "notes": ["The band edges are the crystal's own, and leave out the face's states in the gap.", "The cut isn't flat, but goes round some atoms.", "The cut breaks 39.7 Ag–F (2.59 to 2.90 Å) bonds per nm², for the two new faces together.", "The slab is bare and stoichiometric. A learned potential (PET-OMat) chose its cut and starting positions, from which r²SCAN relaxed it, with its middle held. A reconstruction may have been missed.", "The remaining notes are on the crystal's structure and ground state.", "r²SCAN puts Cu's and Ag's filled d levels too high, so such a compound's gap is typically 1 to 2 eV too narrow, and can close."], "caution": "Some of these results are doubtful; see the notes after them.", "values": {"surface_energy_J_per_m2": 0.39, "ionisation_energy_eV": 9.25, "electron_affinity_eV": 5.55, "ionisation_energy_hse06_eV": 10.47, "electron_affinity_hse06_eV": 5.11, "gap_at_face_eV": 3.38, "filled_surface_states_above_valence_top_eV": 0.32, "tensile_surface_stress_averaged_over_directions_N_per_m": 0.1, "outer_atoms_move_out_from_slab_middle_A": {"F": -0.47}}, "structure": {"cell": {"a": 8.016, "b": 5.25, "c": 6.709}, "sites": [["Ag", "4c", 0.1791, 0.25, 0.1675], ["B", "4c", 0.0665, 0.25, 0.6847], ["F", "4c", 0.2008, 0.25, 0.5523], ["F", "4c", 0.4153, 0.25, 0.9164], ["F", "8d", 0.0768, 0.0321, 0.8076]], "relaxed_in": "r²SCAN", "starting_structure": "a measured one from the Crystallography Open Database", "slab": {"atoms": 72, "thickness_A": 24.0, "surface_cell": {"a": 5.25, "b": 6.71, "gamma": 90.0}}}, "ground_state": {"method": "r²SCAN", "program": "dft", "energy_above_hull_meV_per_atom": 0, "magnetic_order": "none"}, "notes_on_the_results": {"notes": ["Relaxing moves F atoms by up to 2.4 Å, so the values are of a face that has rearranged, and may no longer end as it was cut.", "Another cut of this face gives 0.28 J/m²."]}, "run_times": {"this_property": ["The learned potential PET-OMat, first guess at the structure, which DFT may not use (24 atoms): 10 s on 4 vCPUs (AMD EPYC).", "The learned potential PET-OMat, screening and relaxations of candidate slabs, 3 runs (at most 128 atoms): from 3.6 min (1 face) to 14 min (12 faces) on 16 vCPUs (AMD EPYC), summing to 23 min.", "r²SCAN relaxation in a fixed cell, 8 runs (cell with vacuum): from 20 s (48 atoms, 8 k-points, 5 steps) to 1.7 min (144 atoms, 6 k-points, 8 steps) on 16 vCPUs, summing to 8.1 min.", "r²SCAN single point, 11 runs (cell with vacuum): from 11 s (48 atoms, 6 k-points) to 55 s (144 atoms, 6 k-points) on 16 vCPUs (AMD EPYC), summing to 4.3 min.", "r²SCAN single point, 4 runs: from 10 s (24 atoms, 36 k-points) to 22 s (48 atoms, 6 k-points, cell with vacuum) on 4 vCPUs (AMD EPYC), summing to 59 s.", "r²SCAN single point with band energies, 4 runs (cell with vacuum): from 40 s (72 atoms, 12 k-points, bands at 22 k-points) to 2.0 min (144 atoms, 6 k-points, bands at 14 k-points) on 16 vCPUs (AMD EPYC), summing to 5.0 min.", "r²SCAN single point with band energies, 2 runs (24 atoms, bands at 1 k-point): 9 s (24 k-points) and 10 s (36 k-points) on 4 vCPUs (AMD EPYC).", "HSE06 single point, 5 runs: from 14 s (24 atoms, 24 k-points) to 87 s (48 atoms, 6 k-points, cell with vacuum) on 16 vCPUs, summing to 5.0 min.", "Together these used 12 vCPU-hours.", "These runs were for 4 cuts of its faces together."]}}